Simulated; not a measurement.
{"formula": "MnCo2Al3", "space_group": "P4/mmm", "property": "altermagnetism and spin splitting", "method": {"name": "r²SCAN", "program": "dft", "known_error": "Its classing of a given order agreed with a second analysis for all 137 antiferromagnets in our tests, so it is as sure as the calculated order and structure."}, "notes": ["In the calculated order, spins are opposed in all of the Co–Co pairs at 2.82 Å and in none at 2.87 Å. The real crystal's pattern can be another.", "The remaining notes are on the crystal's structure and ground state.", "r²SCAN puts the magnetic metals Cr, Fe and Co too low in energy beside many of their compounds, so one that has been made can seem unstable, most of all where that element is among its competing phases.", "r²SCAN can give a metal moments that are too large, or that the real one lacks, and can choose the wrong order."], "values": {"is_altermagnet": false, "largest_spin_moment_within_a_sphere_μB": 2.78}, "structure": {"cell": {"a": 2.865, "c": 8.795}, "sites": [["Mn", "1a", 0, 0, 0], ["Co", "2g", 0, 0, 0.3399], ["Al", "1d", 0.5, 0.5, 0.5], ["Al", "2h", 0.5, 0.5, 0.1857]], "relaxed_in": "r²SCAN", "starting_structure": "a calculated one from the Alexandria database"}, "ground_state": {"method": "r²SCAN", "program": "dft", "energy_above_hull_meV_per_atom": 15, "magnetic_order": "antiferromagnetic"}, "notes_on_the_results": {"notes": ["It isn't an altermagnet, since a translation takes one spin's atoms to the other's, which makes the two spins' bands the same at every k-point. None of the orders that were searched is one."]}}